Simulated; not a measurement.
{"formula": "LaMg2Cu2", "space_group": "C2/m", "property": "electric field gradients and quadrupole couplings", "method": {"name": "r²SCAN", "program": "dft", "known_error": "In our tests on 74 crystals, 83 quadrupole couplings of various elements lay typically 10% from the measured ones, and within 25% four times in five, though small ones can be far off."}, "notes": ["The gradients are for atoms at rest. Vzz is the tensor's principal value of largest size. A coupling is the size of eQVzz/h, for the isotope's tabulated quadrupole moment Q (Stone, IAEA, INDC(NDS)-0833, 2021)."], "caution": "Some of these results are doubtful; see the notes after them.", "structure": {"cell": {"a": 10.212, "b": 4.167, "c": 5.239, "beta": 102.59}, "sites": [["La", "2a", 0, 0, 0], ["Mg", "4i", 0.3453, 0, 0.4211], ["Cu", "4i", 0.2746, 0, 0.8865]], "relaxed_in": "r²SCAN", "starting_structure": "a calculated one from the Alexandria database"}, "values": {"sites": {"La": {"Vzz_1e21_V_per_m2": 6.97, "asymmetry": 0.03, "isotope": "139La", "quadrupole_coupling_size_MHz": 34.7, "highest_NQR_line_MHz": 7.44}, "Mg": {"Vzz_1e21_V_per_m2": -1.42, "asymmetry": 0.07, "isotope": "25Mg", "quadrupole_coupling_size_MHz": 6.85, "highest_NQR_line_MHz": 2.05}, "Cu": {"Vzz_1e21_V_per_m2": 5.84, "asymmetry": 0.05, "Vzz_axis": "at 76° to its shortest bond (to Cu)", "isotope": "63Cu", "quadrupole_coupling_size_MHz": 31.1, "highest_NQR_line_MHz": 15.5}}}, "ground_state": {"method": "r²SCAN", "program": "dft", "energy_above_hull_meV_per_atom": 13, "magnetic_order": "none"}, "notes_on_the_results": {"notes": ["By Löwdin's projections, Cu's d orbitals hold 9.78 electrons, and dxy + dx²−y² − (dxz + dyz)/2 − dz² is +0.02, with z along the axis of Vzz. These counts move charge from anions to cations, so they compare only between sites with like neighbours, and to about 0.03 electron. A positive imbalance makes Vzz more positive, but uneven p orbitals, which aren't counted, often outweigh it.", "At La and Mg, a coarser mesh of k-points may change the gradient by up to a quarter, or by 0.04 × 10²¹ V/m² where it is small."]}, "run_times": {"this_property": ["r²SCAN single point with electric field gradients, 2 runs (5 atoms): 14 s (1,728 k-points) and 22 s (3,840 k-points) on 16 vCPUs (AMD EPYC).", "r²SCAN single point (5 atoms, 768 k-points): 29 s on 4 vCPUs (AMD EPYC).", "Together these used 12 vCPU-minutes."]}}